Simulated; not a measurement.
{"formula": "VSbSe3", "space_group": "Pnma", "property": "Mössbauer parameters", "of": {"nucleus": "121Sb"}, "method": {"name": "r²SCAN+rVV10", "program": "dft", "known_error": "In our tests its isomer shifts missed 16 measured ones by 0.5 mm/s on average, and its quadrupole couplings missed 83 measured ones of various elements, three of them Sb's, by 10% in the median."}, "notes": ["The parameters are for atoms at rest. Velocities are for the γ ray of 37.13 keV. The coupling is eQVzz, for the ground level's tabulated quadrupole moment Q of −543 mb (Stone, IAEA, INDC(NDS)-0833, 2021).", "The hyperfine field rests on the calculated magnetic order, leaves out its orbital and dipolar parts, and isn't given as a value. At Sb in Pd₂MnSb it was 15% too large (Phys. Rev. C 13, OSTI 7362589).", "The isomer shift is against InSb, from the density at the nucleus by a straight line that is fitted to the measured shifts of 16 sites. In our tests that line put InSb itself at +0.47 mm/s, and not at zero. How well it ranks similar crystals hasn't been tested.", "Spin–orbit coupling is left out, which can move the gradients at and beside Sb. In our tests it moved some heavy elements' by next to nothing, and Bi's in Bi₂Se₃ by over half.", "The gradients are those of the magnetic state, whose order, uneven filling of the orbitals or slight distortion can give a site a gradient or an asymmetry that the structure's symmetry forbids.", "The remaining notes are on the crystal's structure and ground state.", "Without a U, the gap in r²SCAN+rVV10 of a compound with moments on an open d shell can be several times too narrow.", "r²SCAN+rVV10 can choose the wrong magnetic order, or give one to a crystal that really has none."], "values": {"sites": {"Sb": {"isomer_shift_mm_per_s": -5.19, "quadrupole_coupling_mm_per_s": 9.72, "Vzz_1e21_V_per_m2": -22.2, "asymmetry": 0.25, "Vzz_axis": "at 38° to its shortest bond (to Se)", "contact_hyperfine_field_T": null}}}, "structure": {"cell": {"a": 8.82, "b": 3.808, "c": 14.152}, "sites": [["V", "4c", 0.1309, 0.25, 0.0388], ["Sb", "4c", 0.0265, 0.25, 0.6478], ["Se", "4c", 0.0163, 0.25, 0.8838], ["Se", "4c", 0.1773, 0.25, 0.4875], ["Se", "4c", 0.281, 0.25, 0.201]], "relaxed_in": "r²SCAN+rVV10", "starting_structure": "a calculated one from the Alexandria database"}, "ground_state": {"method": "r²SCAN+rVV10", "program": "dft", "energy_above_hull_meV_per_atom": 0, "magnetic_order": "ferromagnetic"}, "notes_on_the_results": {"notes": ["At Sb the calculation gives a contact hyperfine field of −11.8 T, counted as positive along the crystal's net spin moment.", "By Löwdin's projections, Sb's valence shell holds 1.86 s and 2.53 p electrons, of which the p orbital along the axis of Vzz holds 0.98 electrons, and the two across it 0.78 each on average. These counts move charge from anions to cations, so they compare only between sites with like neighbours, and to about 0.03 electron. In our tests an imbalance of under 0.2 electron followed the gradient poorly. In a few test crystals an s electron was worth about −19 mm/s of shift, and a p electron +1."]}, "run_times": {"this_property": ["r²SCAN+rVV10 single point with electric field gradients (20 atoms, 96 k-points, spin-polarised): 59 s on 16 vCPUs (AMD EPYC).", "r²SCAN+rVV10 single point (20 atoms, 96 k-points, spin-polarised): 2.0 min on 16 vCPUs (AMD EPYC).", "Together these used 49 vCPU-minutes."]}}